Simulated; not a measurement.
{"formula": "Cs2UCl6", "space_group": "P-3m1", "property": "lattice thermal conductivity", "of": {"temperature_K": 600}, "method": {"name": "the phonons' Boltzmann equation with three-phonon, four-phonon and isotope scattering but none by spins, and wave-like tunnelling between branches, on forces from r²SCAN+U", "program": "The DFT code, phono3py 4.13 and FourPhonon 1.3, with our own scripts for the force constants", "known_error": "In our tests near 300 K, some in PBEsol, crystals that were too anharmonic for this method or had imaginary modes came out at 0.3 to 4 times the measured value."}, "notes": ["The forces are those of the ferromagnetic state that was calculated, at 0 K. Heat that the spins carry is left out, and so is their scattering of phonons. That scattering would lower the lattice's part, above all where the spins are disordered. In our test at 300 K, MnF₂, MnO and MnTe, and NiO and Fe₂O₃ with a U, came out at 0.7 to 1.4 times their measured conductivities, but Cr₂O₃ at 3.4 times.", "Wavevectors q are in the reciprocal axes of the conventional cell.", "The vibrations are calculated without spin–orbit coupling, which can shift them with such heavy atoms.", "The remaining notes are on the crystal's structure and ground state.", "The ground state's moments on uranium are the spins alone, without the orbital moments that spin–orbit coupling brings. The real moments on uranium, and their order, may be quite different, or they may vanish.", "In our tests on UO₂, CeO₂ and CeF₃, the gap in r²SCAN+U was about 1 to 3 eV too narrow (against the measured gaps in Chen and Kaltsoyannis, J. Phys. Chem. C 126, 11426, 2022; Lukens et al., Chemical Science, 2023; and Itoh et al., Journal of Luminescence, 2009).", "With spin–orbit coupling a gap in r²SCAN+U is usually too narrow, so it needn't be nearer the real one than the gap without.", "r²SCAN+U can choose the wrong magnetic order, or give one to a crystal that really has none."], "caution": "Some of these results are doubtful; see the notes after them.", "structure": {"cell": {"a": 7.533, "c": 6.126}, "sites": [["Cs", "2d", "1/3", "2/3", 0.2669], ["U", "1a", 0, 0, 0], ["Cl", "6i", 0.1673, 0.8327, 0.7597]], "relaxed_in": "r²SCAN+U (U = 1 eV on uranium)", "starting_structure": "a measured one from the Crystallography Open Database"}, "values": {"conductivity_W_per_m_K": null}, "ground_state": {"method": "r²SCAN+U", "program": "dft", "energy_above_hull_meV_per_atom": 0, "magnetic_order": "ferromagnetic", "kind_of_order_is_decided_in_this_method": false}, "notes_on_the_results": {"notes": ["The conductivity isn't settled, since in displacements as large as thermal motion's at 600 K the cubic forces are 34.1% of the harmonic ones, and we trust force constants of the lattice at rest only up to 30%. The fitted force constants give no imaginary phonon.", "Its phonons' widths are on average 28.5% of their frequencies, counting none as over 100%, where we trust this perturbation theory only up to 8%. Without four-phonon scattering, whose calculated rates are unsure once they are so high, the mean width would be 13.1%. The solution itself came to 0.23 W/(m K), as a mean over directions. That and the figures below may be far off, and count as no values. In our tests, crystals that were too anharmonic mostly came out at 0.4 to 0.9 times their measured conductivities, but CuI at 4 times. The force constants were fitted to the forces in 100 randomly displaced supercells, with Born charges found by perturbation theory with PBEsol+U, on the crystal as relaxed in that, with a U of 4 eV on uranium.", "By direction, the solution came to 0.24 W/(m K) in the plane of a and b, and 0.19 along c.", "The heat capacity is 1.23 MJ/(m³ K). In displacements as large as classical thermal motion's, the cubic forces are 34% of the harmonic ones. The strongest bonds set that figure, which says little of a loosely held atom. Over all the modes, most of which carry little heat, the phonons' widths are on average 28.5% of their frequencies, and would be 13.1% without four-phonon scattering. Four-phonon collisions make 35% of the scattering of those that carry the heat.", "Half of the heat is carried by phonons below 26 cm⁻¹, and nine tenths below 241, in a spectrum that reaches 300 and whose widest gap runs from 125 to 215. Half is carried by free paths of over 1.5 nm, in modes that hold 1.8% of the heat capacity. Half is carried by phonons that are faster than 1.2 km/s, and half by those that live longer than 1.2 ps. These medians follow whichever modes still carry the heat, so more scattering can raise them.", "By frequency, in steps of 50 cm⁻¹ from zero, the shares of the heat are 72, 10, 2, 0, 7 and 9%. By branch, counted from the lowest at each wavevector, the first 6 carry 18, 23, 27, 1, 1 and 1%, and the other 21 together 29%.", "These are the 8 modes with the largest shares of the heat on this mesh of 1,053 wavevectors, each with its number of equivalent wavevectors, its frequency, speed and lifetime, and their joint share: branch 3 at q = (1/9, 0, 0), ×6, 15 cm⁻¹, 2.5 km/s, 5.2 ps, 5.8%; branch 2 at q = (1/9, 0, 0), ×6, 8 cm⁻¹, 1.4 km/s, 9.3 ps, 3.2%; branch 3 at q = (0, 1/9, 1/13), ×6, 17 cm⁻¹, 2.4 km/s, 3.7 ps, 2.9%; branch 3 at q = (1/9, 0, 1/13), ×6, 16 cm⁻¹, 2.3 km/s, 2.9 ps, 2.2%; branch 3 at q = (1/9, 1/9, 1/13), ×12, 26 cm⁻¹, 2.2 km/s, 1.7 ps, 1.9%; branch 1 at q = (1/9, 0, 0), ×6, 7 cm⁻¹, 1.2 km/s, 6.8 ps, 1.6%; branch 3 at q = (0, 0, 1/13), ×2, 9 cm⁻¹, 2.2 km/s, 7.5 ps, 1.5%; branch 2 at q = (1/9, 0, 1/13), ×6, 10 cm⁻¹, 1.4 km/s, 5.2 ps, 1.4%. The modes nearest Γ also stand for the longer waves that the mesh misses, so their shares, and those of the lowest frequencies, depend on the mesh. The four-phonon rates are sampled at random, so the lifetime and share of a mode that is scattered mostly that way can be far off.", "It would be 28% higher without four-phonon scattering, the same with one isotope of each element, and the same by relaxation times. Tunnelling between modes gives 60% of it, or 0.14 W/(m K), which is left out of the shares of the heat above. Our own correction for the longest sound waves, which phono3py's mesh samples poorly, gives 4% of the conductivity. In grains of 100 nm, whose walls scatter every phonon, it is 0.22 W/(m K), or 96% as much. That includes 0.14 W/(m K) of tunnelling, which was calculated again with the walls' scattering added to the modes' widths. Of the heat in those grains, tunnelling aside, half is carried below 27 cm⁻¹ and nine tenths below 243, and the lowest three branches carry 67%. With tunnelling, the conductivity within such a grain is 0.24 W/(m K) along a, 0.24 along b and 0.19 along c. Tunnelling isn't calculated again for the mean values without four-phonon scattering and with one isotope of each element, but is held at 0.14 W/(m K).", "By the fitted force constants, the lowest optical mode at Γ is 39 cm⁻¹, moving the atoms mostly perpendicular to c, with 100% of its kinetic energy on Cl; and the lowest mode of the waves that double the cell, at M, is 25 cm⁻¹, moving the atoms mostly along c, with 50% of its kinetic energy on U, 38% on Cl and 12% on Cs. Under 40 cm⁻¹ the fit can be off by tens of cm⁻¹, and can hide a weak instability. A mode can be low because its atoms are heavy, so these shares needn't show which atom is held most loosely.", "At 600 K its phonons are strongly damped. Heat then also shifts their frequencies, which is left out, and can change the value by a third or more.", "A separate calculation of its harmonic spectrum, by frozen waves, found no imaginary mode at its own wavevectors.", "The remaining notes are on the crystal's structure and ground state.", "The magnetic order is undecided, since the lowest states are too close to rank with confidence.", "The gap depends on the order: in r²SCAN+U and on the same k-points, another state, with opposed spins and no net moment, has a gap that is 0.09 eV wider."]}, "run_times": {"this_property": ["Drawing of randomly displaced supercells: 2 s on 4 vCPUs (AMD EPYC).", "r²SCAN+U single point, 104 runs (spin-polarised): from 60 s (27 atoms, 2×2×2 k-mesh) to 45 min (45 atoms, 2×2×2 k-mesh) on 16 vCPUs (AMD EPYC), summing to 24 h.", "PBEsol+U single point, 5 runs (9 atoms, spin-polarised): from 4 s (3×3×3 k-mesh, light settings) to 13 s (150 k-points) on 4 vCPUs (AMD EPYC), summing to 45 s.", "PBEsol+U search for the lowest filling of the orbitals, 2 runs (9 atoms, 9 k-points, spin-polarised, light settings): 3 to 14 s each on 4 vCPUs (AMD EPYC).", "PBEsol+U relaxation (9 atoms, 36 k-points, spin-polarised, 5 steps): 38 s on 4 vCPUs (AMD EPYC).", "PBEsol+U single point with band energies (9 atoms, 150 k-points, bands at 55 k-points, spin-polarised): 15 s on 16 vCPUs (AMD EPYC).", "PBEsol+U single point with band energies (9 atoms, 150 k-points, bands at 50 k-points, spin-polarised): 21 s on 4 vCPUs (AMD EPYC).", "PBEsol+U DFPT permittivity and Born charges with their ground state (9 atoms, 36 k-points, 4×4×4 k-mesh for the field's response in a reduced basis, 8×8×8 k-mesh for the sum of the electric susceptibility, spin-polarised): 85 s on 16 vCPUs (AMD EPYC).", "phono3py and FourPhonon, phonon Boltzmann transport with three-phonon scattering and randomly sampled four-phonon processes, after a fit of force constants to given forces (9 atoms, 1,053 three-phonon q-points): 3.8 min on 16 vCPUs (AMD EPYC).", "Together these used 380 vCPU-hours."]}}